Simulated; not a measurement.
{"formula": "ZrO2", "space_group": "P2_1/c", "property": "point defect", "of": {"defect": "Sm on Zr's site"}, "method": {"name": "r²SCAN supercell at one k-point, searched from several starting structures in PBEsol, corrected for its size, and set against HSE06's band edges, with the energies of the states that are stable or nearly so from a larger supercell of 144 atoms, with the 4f electrons of Sm held in the core, as many as Sm³⁺ has", "program": "VASP 6.6.1, with our DFT code for the band edges and the permittivity, and pydefect 0.10.1 for the correction", "known_error": "This sort of defect wasn't checked systematically, but donors' levels deeper than 0.1 eV were 0.4 eV from measured ones on average, and anion vacancies' 0.6 eV; any level at which the 4f shell of Sm gains or loses an electron is missing, and so is any charge that needs one; formation energies were 0.5 eV off for Schottky and Frenkel pairs, nearly all in halides, and a like calculation of neutral oxygen vacancies was 0.8 eV off; those tests had no larger supercell."}, "notes": ["Charges from +1 to −1 were calculated, in a supercell of 72 atoms whose images lie 9.6 Å apart. There, at one mean-value k-point, away from Γ, VASP relaxed 27 defect structures with PBEsol, and then, with r²SCAN, the best at each charge that the defect held. A relaxation stops, often at its first step in the second functional, once it is predicted to gain under 4 meV more in the first or 8 meV in the second, and that gain is counted. One that runs out of steps may have up to 50 meV left. The size correction (after Kumagai and Oba) uses a static permittivity of 17 to 23 by axis.", "The 4f electrons of Sm are held in the core, so any band edge, level or trapping that they would bring is left out.", "This Sm has no valence electron left to give once the defect's charge is −1, so at +1 the further holes are on the host's atoms, some of which may have formed a new bond. Only the nearest neighbours are listed, so longer bonds may be left out. HSE06 often makes so wide a gap too narrow, by a few tenths of an eV or, in the widest, by over 2 eV, so levels may lie further from one edge or both than is given, and one just inside the true gap may be missed. The edges' error also passes into the formation energies of charged states, and of those with a shallow or localised carrier.", "The remaining notes are on the crystal's structure and ground state.", "The gap in r²SCAN is typically 20 to 30% too narrow, by our tests."], "caution": "Some of these results are doubtful; see the notes after them.", "structure": {"cell": {"a": 5.154, "b": 5.225, "c": 5.332, "beta": 99.41}, "sites": [["Zr", "4e", 0.2239, 0.0422, 0.2903], ["O", "4e", 0.0503, 0.7427, 0.5222], ["O", "4e", 0.4313, 0.1674, 0.6551]], "relaxed_in": "r²SCAN", "starting_structure": "a measured one from the Crystallography Open Database"}, "values": {"host_band_gap_eV": 5.21, "stable_charges": [-1], "further_charges_may_be_stable": true, "transition_levels": [], "formation_energy_with_fermi_level_at_valence_band_top_eV": {"-1": 2.98}, "formation_energy_with_fermi_level_in_mid_gap_eV": 0.37, "growth_for_these_energies": {"favours_the_defect": "most", "chemical_potentials_from_elements_at_0_K_eV": {"Sm": -7.89, "Zr": -9.03}, "in_equilibrium_with": ["O₂ gas at 1000 K and 1 bar", "solid Sm₂Zr₂O₇ from the Materials Project"]}}, "ground_state": {"method": "r²SCAN", "program": "our DFT code", "energy_above_hull_meV_per_atom": 0, "magnetic_order": "none"}, "notes_on_the_results": {"notes": ["Aligned by the mean electrostatic potential, HSE06's valence-band top lies 0.70 eV below r²SCAN's, and its conduction-band bottom 0.36 eV above r²SCAN's, whose gap is 4.15 eV with the supercell's settings. Unless it is said below, a deep level stays put while those edges move, so its depth changes by that edge's shift.", "With r²SCAN, VASP also relaxed the states that are stable or nearly so in a larger supercell, of 144 atoms whose images lie 12.5 Å apart, and corrected them likewise. That changed their energies by +0.07 eV at +1, −0.03 eV at 0 with the hole trapped and −0.03 eV at −1. The results include those changes, while the structures, the relaxation that follows a capture and any other state's energy are the first cell's. Counting from the valence-band top, the first cell alone gave (+1/−1) at 0.85 eV. Not all of that is settled.", "At a charge of −1, it has 7 O at 2.21 to 2.38 Å, where Zr had 7 O at 2.05 to 2.27 Å. At a charge of +1, it has 7 O at 2.21 to 2.37 Å, where Zr had 7 O at 2.05 to 2.27 Å, and one O atom has moved 1.4 Å off its site.", "The following capture's numbers are only for information, and aren't settled, since the energy of one of its two charges isn't. At a charge of 0 the defect can capture an electron from the conduction-band bottom, which frees 4.46 eV. The atoms then move, by 2.4 amu^½ Å in mass-weighted distance, and give 1.23 eV to phonons, so the emission peaks at 3.23 eV. Of that relaxation, 0.28 eV is the correction for the cell's size, mostly for the ions' polarisation beyond it. The motion and its forces are only those within the cell. By the forces that set off that motion, the phonons' mean energy is 65 meV, and so the Huang–Rhys factor is 19. That makes the band 0.67 eV wide at half its height in the cold, and 0.72 eV at 300 K. The two states' parabolas cross 2.1 eV up, which is the classical barrier to capture without light. Any error in HSE06's gap passes into these energies. This capture is at the level (0/−1), 0.75 eV above the valence-band top and 4.46 eV below the conduction-band bottom. That isn't among the levels above, since the state at a charge of 0 misses being stable by 0.05 eV where it comes nearest. In that state the hole traps itself. It is shared by two O, which close from 2.48 to 2.17 Å and hold 48% and 32% of its orbital.", "At a charge of +1, but for the move of the valence-band top to HSE06's, holes are bound hardly more deeply than in the perfect crystal, if at all, and may lie on the host. So that charge isn't counted. Whether a charge more positive than −1 is stable isn't known, since that turns on an energy that this method can't give.", "These numbers aren't settled, and are only for information. With the Fermi level at the valence-band top, the formation energy came out at 1.38 eV at a charge of +1 and 2.23 eV at 0. Counted from the valence-band top, the runs put the level (+1/−1) at 0.80 eV.", "O₂ is taken as no richer than at 1000 K and 1 bar, and all else is at 0 K. With the Fermi level less than 2.23 eV below the conduction-band bottom its energy is below zero, so it would form until it had pushed the Fermi level back."]}, "run_times": {"this_property": ["Our DFT code, r²SCAN single point (12 atoms, 72 k-points): 8 s on 4 vCPUs (AMD EPYC).", "Our DFT code, HSE06 single point with band energies (12 atoms, 40 k-points, bands at 5 k-points): 29 s on 16 vCPUs (AMD EPYC).", "Our DFT code, r²SCAN single point with band energies (12 atoms, 126 k-points, bands at 4 k-points): 7 s on 4 vCPUs (AMD EPYC).", "Our DFT code, r²SCAN DFPT Γ-point phonons, permittivity and Born charges with their ground state (12 atoms, 72 k-points, further k-points of its own for the field's response): 28 s on 16 vCPUs (Intel Xeon).", "pydefect, finite-size charge corrections, 37 runs: 1 to 4 s each on 4 vCPUs, summing to 83 s.", "Its runs, timed or not, include those on the perfect crystal, and any on an element, but not those behind its hull of competing phases."]}}